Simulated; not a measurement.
{"formula": "ScGaS2", "space_group": "P6_3/mmc", "property": "phonon spectrum", "method": {"name": "harmonic phonons by finite displacements in r²SCAN", "program": "Our DFT code for the forces and phonopy 4.13 for the interpolation, with our own scripts for the force constants and sums", "known_error": "In our tests of r²SCAN, 11 of 136 crystals with a measured structure had an imaginary mode, and in 7 crystals whose lowest mode was at 20i to 73i cm⁻¹, VASP's lay within 9 cm⁻¹ of it."}, "notes": ["The force constants are from frozen waves at 4 distinct wavevectors, on a superlattice that is at least 7 Å across.", "The LO–TO splitting is from Born charges and ε∞ found by perturbation theory in our DFT code with r²SCAN.", "The optical frequencies at Γ are without the shift of the longitudinal modes.", "The zone's boundary is listed only where a wave doubles the cell.", "The dispersion's lines are in the reciprocal axes of the conventional cell, and run from Γ up to the wave that doubles the primitive cell. A point with * is interpolated, which is least sure for the lowest branches, and can make a real mode imaginary. At ζ = 0 the longitudinal modes have their shift for that direction. On a superlattice under 10 Å across, a low mode with * can be off by half or more, as one was in our test of HfVGe.", "A negative frequency is an imaginary one."], "caution": "Some of these results are doubtful; see the notes after them.", "values": {"has_imaginary_modes": true, "most_imaginary_frequency_cm-1": -57, "most_imaginary_at": "M", "highest_frequency_cm-1": 368, "optical_frequencies_at_gamma_cm-1": [39, 39, 42, 50, 50, 54, 54, 111, 128, 204, 204, 211, 211, 223, 223, 227, 227, 282, 286, 321, 367], "highest_longitudinal_frequency_at_gamma_cm-1": 368, "frequencies_at_zone_boundary_cm-1": {"M": [-57, -39, 54, 55, 76, 89, 134, 140, 144, 146, 186, 197, 204, 207, 209, 214, 219, 221, 247, 251, 282, 287, 295, 304], "L": [-48, -48, 55, 55, 82, 82, 139, 139, 143, 143, 195, 195, 202, 202, 210, 210, 219, 219, 252, 252, 284, 284, 300, 300], "A": [29, 29, 29, 29, 52, 52, 52, 52, 63, 63, 160, 160, 207, 207, 207, 207, 226, 226, 226, 226, 284, 284, 368, 368]}, "dispersion_cm-1": {"(ζ, 0, 0)": {"ζ = 0": [0, 0, 0, 39, 39, 42, 50, 54, 54, 70, 111, 128, 204, 204, 211, 211, 223, 227, 227, 282, 286, 321, 343, 367], "ζ = 1/8*": [10, 39, 42, 53, 57, 66, 66, 79, 91, 98, 99, 102, 199, 205, 215, 222, 224, 230, 248, 273, 292, 309, 337, 346], "ζ = 1/4*": [-28, 47, 48, 51, 61, 72, 103, 107, 107, 118, 160, 162, 192, 199, 223, 225, 230, 243, 253, 258, 277, 286, 308, 334], "ζ = 3/8*": [-46, -29, 52, 53, 72, 81, 126, 130, 133, 140, 193, 196, 197, 203, 218, 225, 227, 228, 242, 252, 264, 270, 310, 317], "ζ = 1/2": [-57, -39, 54, 55, 76, 89, 134, 140, 144, 146, 186, 197, 204, 207, 209, 214, 219, 221, 247, 251, 282, 287, 295, 304]}, "(ζ, ζ, 0)": {"ζ = 0": [0, 0, 0, 39, 39, 42, 50, 54, 54, 70, 111, 128, 204, 204, 211, 211, 223, 227, 227, 282, 286, 321, 343, 367], "ζ = 1/6*": [-33, 32, 49, 51, 64, 75, 106, 117, 132, 137, 170, 170, 199, 202, 210, 210, 243, 246, 249, 260, 275, 282, 302, 321], "ζ = 1/4*": [-49, -46, 60, 62, 72, 78, 128, 135, 179, 180, 186, 190, 193, 206, 207, 212, 245, 246, 252, 256, 263, 267, 285, 286], "ζ = 1/3*": [-54, -54, 68, 68, 73, 76, 128, 136, 180, 180, 194, 194, 224, 224, 225, 225, 241, 242, 247, 249, 251, 251, 271, 271], "ζ = 1/2": [-57, -39, 54, 55, 76, 89, 134, 140, 144, 146, 186, 197, 204, 207, 209, 214, 219, 221, 247, 251, 282, 287, 295, 304]}, "(0, 0, ζ)": {"ζ = 0": [0, 0, 0, 39, 39, 50, 50, 54, 54, 111, 128, 174, 204, 204, 211, 211, 223, 223, 227, 227, 282, 286, 367, 368], "ζ = 1/8*": [8, 8, 16, 39, 39, 50, 50, 54, 54, 104, 134, 173, 205, 205, 211, 211, 223, 223, 227, 227, 282, 286, 367, 368], "ζ = 1/4*": [16, 16, 32, 37, 37, 51, 51, 53, 53, 91, 143, 170, 205, 205, 210, 210, 224, 224, 227, 227, 283, 285, 367, 368], "ζ = 3/8*": [23, 23, 33, 33, 48, 51, 51, 52, 52, 78, 152, 166, 206, 206, 209, 209, 225, 225, 226, 226, 283, 285, 367, 368], "ζ = 1/2": [29, 29, 29, 29, 52, 52, 52, 52, 63, 63, 160, 160, 207, 207, 207, 207, 226, 226, 226, 226, 284, 284, 368, 368]}}, "density_of_states": {"bin_width_cm-1": 20, "percent_of_modes": [0, 1, 8, 9, 3, 3, 7, 3, 3, 11, 10, 6, 12, 7, 4, 4, 1, 0, 0], "percent_imaginary": 6.1}, "mean_frequency_cm-1": null, "zero_point_energy_meV_per_atom": null, "vibrational_entropy_J_per_K_mol_atoms": null, "isochoric_heat_capacity_J_per_K_mol_atoms": null}, "structure": {"cell": {"a": 3.716, "c": 14.054}, "sites": [["Sc", "2a", 0, 0, 0], ["Ga", "2c", "1/3", "2/3", 0.25], ["S", "4f", "1/3", "2/3", 0.6034]], "relaxed_in": "r²SCAN", "starting_structure": "a calculated one from the Alexandria database"}, "ground_state": {"method": "r²SCAN", "program": "our DFT code", "energy_above_hull_meV_per_atom": 162, "magnetic_order": "none"}, "notes_on_the_results": {"notes": ["There are imaginary modes at 2 of the 4 wavevectors that were calculated. The lowest calculated mode is 57i cm⁻¹ at M. It has 97% of its kinetic energy on Ga, and moves the atoms mostly along c. Ga moves furthest. So the crystal would distort at 0 K, unless zero-point motion prevents it. Heat can make such a structure stable, which harmonic phonons can't show.", "The sums over the modes don't count as values, since they need every mode to be real. With every imaginary mode, which is 6.1% of all, taken as a real one of the same size, the sums over the zone give a mean frequency of 174 cm⁻¹, a zero-point energy of 32.3 meV per atom, and at 298 K an entropy of 34.8 and a heat capacity of 23.2 J/(K·mol of atoms).", "The remaining notes are on the crystal's structure and ground state.", "At its size, the gap in r²SCAN is typically 20 to 40% too narrow, by our tests, and can be under half the real one."]}, "run_times": {"this_property": ["Our DFT code, r²SCAN single point (8 atoms, 576 k-points): 14 s on 4 vCPUs (Intel Xeon).", "Our DFT code, r²SCAN single point, 17 runs: from 19 s to 76 s (both of those: 16 atoms, 288 k-points) on 16 vCPUs, summing to 12 min.", "Our DFT code, r²SCAN DFPT permittivity and Born charges with their ground state (8 atoms, 243 k-points, further k-points of its own for the field's response): 16 s on 16 vCPUs (Intel Xeon).", "phonopy, phonon spectrum and thermal properties from given force constants (8 atoms): 2 s on 4 vCPUs (Intel Xeon).", "phonopy, phonon density of states from given force constants (8 atoms): 2 s on 4 vCPUs (Intel Xeon).", "phonopy, phonon dispersion from given force constants (8 atoms): 1 s on 4 vCPUs (Intel Xeon).", "Together these used 3.2 vCPU-hours."]}}